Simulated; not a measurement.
{"formula": "HSO3F", "space_group": "P2_12_12_1", "property": "electronic permittivity and Born charges", "method": {"name": "HSE06 perturbation theory, with the ions held, on the structure from r²SCAN+rVV10", "program": "dft", "known_error": "In our tests of HSE06 on 19 crystals without moments, the electronic permittivity was typically 2% from the measured one, and at worst 35% too low, but no tested crystal was molecular or hydrogen-bonded."}, "notes": ["The indices and the reflectance, at normal incidence, hold well below the gap and above the vibrations, and the polarisability is by Clausius and Mossotti's relation. A single permittivity is a mean over directions, and the single index and the reflectance follow from the mean electronic permittivity. The principal indices are listed lowest first, and the birefringence is their spread.", "Tensors have x along a and y in the plane of a and b, and a Born tensor is that of the atom at its site's listed position, with a row for each direction of the field. An element's sites are numbered in the structure's order.", "The structure's stability wasn't tested in HSE06.", "The remaining notes are on the crystal's structure and ground state.", "In a crystal of molecules, the gap in r²SCAN+rVV10 was typically 35 to 45% narrower than by G₀W₀ in our tests."], "values": {"electronic_permittivity": 2.1, "refractive_index": 1.45, "principal_refractive_indices": [1.401, 1.437, 1.507], "birefringence": 0.106, "reflectance_below_the_gap": 0.034, "electronic_polarisability_Å3_per_formula_unit": 4.55, "electronic_permittivity_tensor": [[1.96, 0, 0], [0, 2.07, 0], [0, 0, 2.27]], "born_charges_e": [{"site": "H", "mean": 0.82, "tensor": [[0.41, 0.09, -0.13], [0.01, 0.38, -0.03], [-0.07, -0.53, 1.68]]}, {"site": "S", "mean": 3.34, "tensor": [[3.08, 0.01, 0.01], [-0.03, 3.23, -0.14], [0.11, -0.05, 3.71]]}, {"site": "O1", "mean": -1.19, "tensor": [[-0.66, 0.04, 0.18], [0.02, -0.85, -0.13], [0.1, -0.14, -2.07]]}, {"site": "O2", "mean": -1.18, "tensor": [[-0.65, 0.13, 0.31], [0.13, -0.91, -0.43], [0.33, -0.27, -1.96]]}, {"site": "O3", "mean": -1.0, "tensor": [[-0.74, -0.17, -0.02], [-0.12, -1.39, -0.12], [-0.03, -0.05, -0.86]]}, {"site": "F", "mean": -0.8, "tensor": [[-1.43, 0.11, 0.17], [0.06, -0.46, -0.03], [0.14, -0.01, -0.49]]}]}, "structure": {"cell": {"a": 4.711, "b": 6.502, "c": 9.27}, "sites": [["H", "4a", 0.2068, 0.0633, 0.2979], ["S", "4a", 0.1614, 0.026, 0.5894], ["O", "4a", 0.2102, 0.9408, 0.4494], ["O", "4a", 0.2192, 0.1263, 0.1989], ["O", "4a", 0.2306, 0.2334, 0.6208], ["F", "4a", 0.1624, 0.5028, 0.8823]], "relaxed_in": "r²SCAN+rVV10", "starting_structure": "a measured one from the Crystallography Open Database"}, "ground_state": {"method": "r²SCAN+rVV10", "program": "dft", "energy_above_hull_meV_per_atom": 0, "magnetic_order": "none"}, "notes_on_the_results": {"notes": ["The remaining notes are on the crystal's structure and ground state.", "Its volume ends 7% smaller than in the measured structure from which it began. The calculation leaves out thermal and zero-point expansion."]}, "run_times": {"this_property": ["HSE06 single point (24 atoms, 12 k-points): 8 s on 16 vCPUs (Intel Xeon).", "HSE06 DFPT permittivity and Born charges with their ground state (24 atoms, 12 k-points, further k-points of its own for the field's response): 28 s on 16 vCPUs (AMD EPYC).", "Together these used 9.6 vCPU-minutes."]}}